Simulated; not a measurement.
{"formula": "Sr2Pd2Al", "space_group": "Fdd2", "property": "plasma frequency and Fermi velocity", "method": {"name": "r²SCAN", "program": "The DFT code and BoltzTraP2 26.3.1", "known_error": "In our tests on 28 metals, its plasma frequencies missed the measured ones by 13% in the median and were mostly too high, most of all in the magnets Fe and FeSn, at 1.7 and 2.6 times the measured."}, "notes": ["BoltzTraP2 interpolated the bands from 965 irreducible k-points. The sums over the Fermi surface are at 300 K, without spin–orbit coupling. The plasma frequency is Drude's, unscreened. All electrons are taken to have one mean free path λ, which isn't calculated. Correlations that make electrons heavier are left out."], "values": {"plasma_frequency_eV": 2.44, "rms_fermi_velocity_1e5_m_per_s": 3.13, "resistivity_times_mean_free_path_1e-16_ohm_m2": 30.3, "lowest_plasma_frequency_eV": 1.98, "highest_plasma_frequency_eV": 2.91, "resistivity_times_mean_free_path_along_best_axis_1e-16_ohm_m2": 21.7, "resistivity_times_mean_free_path_along_worst_axis_1e-16_ohm_m2": 41.6}, "structure": {"cell": {"a": 10.397, "b": 15.705, "c": 6.043}, "sites": [["Sr", "16b", 0.0819, 0.2008, 0], ["Pd", "16b", 0.0898, 0.1283, 0.4913], ["Al", "8a", 0, 0, 0.2783]], "relaxed_in": "r²SCAN", "starting_structure": "a measured one from the Crystallography Open Database"}, "ground_state": {"method": "r²SCAN", "program": "dft", "energy_above_hull_meV_per_atom": 0, "magnetic_order": "none"}, "notes_on_the_results": {"notes": ["The plasma frequency is 2.91 eV along b, 2.35 along a and 1.98 along c, with a root mean square of 2.44.", "The resistivity times λ is 21.7 × 10⁻¹⁶ Ω m² along b, 34.3 along a and 41.6 along c, with a harmonic mean of 30.3."]}, "run_times": {"this_property": ["r²SCAN single point with band energies, 7 runs (10 atoms, 192 k-points): from 18 s (bands at 66 k-points) to 73 s (bands at 385 k-points) on 16 vCPUs, summing to 5.8 min.", "BoltzTraP2, band interpolation and Boltzmann transport, 4 runs (10 atoms, 6 bands): from 3 s (66 irreducible k-points) to 7 s (965 irreducible k-points) on 4 vCPUs (AMD EPYC), summing to 17 s.", "Together these used 93 vCPU-minutes."]}}